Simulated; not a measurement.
{"material": "amorphous SiO₂/largely crystalline HfO₂ with an oxide layer of 75% Nb and 25% Mg", "family": "dipole layers between amorphous silica and largely crystalline hafnia", "design": {"dopant": "Mg", "codopant": "Nb", "share": 75}, "added_cations_1e14_per_cm2": {"Mg": 1.81, "Nb": 5.44}, "method": "Learned potentials made this structure. NEP89 quenched the two films, and PET-MAD relaxed them, and then, with every mass set to 25 u, melted the middle of the stack at 5000 K, held it at 3200 K for 4.5 ps, cooled it to 1400 K in 9 ps and then to 100 K, and relaxed it. r²SCAN at 500 eV (PAW, Γ point, dipole correction) then relaxed it for up to 12 steps, towards 0.12 eV/Å. Atoms tagged 0 stayed where the potentials put them, and those tagged 2 moved as one body. The undoped stacks' and crystalline oxides' values were calculated beforehand in the DFT code, with the same PAW files. A threshold shift is the vacuum step of a blank, which is the same stack with a layer of HfO₂, less this stack's.", "check_against_measurements": "This method missed its check: for six elements, differences between mean shifts were 0.32 V off, where 0.25 was allowed and predicting no change gives 0.44. That supports a large change's direction, and not its size. The other quantities are unchecked. No measured shift was compared for Nb.", "limits": "There is no silicon channel, gate metal or fixed charge, and the layer was put at the interface by hand. The potentials have no explicit long-range electrostatics. PET-MAD's energies favour large dipoles more than r²SCAN's do, so it probably exaggerates differences between layers. The slab's free faces can set its gap. The melt's height is fixed by an assumed volume for each oxide, which the added thickness mostly repeats.", "note": "This is one small glass. Its step scatters from glass to glass by 0.6 to 1.2 V, depending on the layer, so only the mean of many is a prediction. A state's shares are as the DFT code divides it among the atoms, and another division would give other shares.", "zero_of_the_shifts": "The blank only adds HfO₂ to HfO₂, which should shift nothing, yet its vacuum step lies 0.26 ± 0.05 V from that of the stack with no layer, for an unknown cause. So the zero of these shifts is unsure by about that much, and those from the blank were mostly more negative than the measured ones. This layer's mean shift is negative from the blank and positive from the stack with no layer, so the calculation doesn't show which way it moves a threshold.", "threshold_shift_of_all_cells_V": {"mean": -0.23, "standard_error": 0.07, "cells": 128, "mean_from_the_stack_with_no_layer": 0.035}, "r2SCAN": {"vacuum_step_hafnia_less_silica_eV": -1.55, "slab_gap_eV": 3.253, "highest_filled_state_shares": {"O": 0.95, "Si": 0.0, "Hf": 0.02, "Nb": 0.02, "Mg": 0.01}, "lowest_empty_state_shares": {"O": 0.36, "Si": 0.0, "Hf": 0.05, "Nb": 0.59, "Mg": 0.0}, "threshold_shift_V": 0.405, "largest_force_left_eV_per_angstrom": 0.064, "dopants": {"Mg": {"effective_coordination_number": 4.15, "oxygen_bond_angstrom": 2.006, "share_of_its_oxygens_on_Si": 0.29, "share_of_its_oxygens_on_Hf": 0.43}, "Nb": {"effective_coordination_number": 4.67, "oxygen_bond_angstrom": 1.915, "share_of_its_oxygens_on_Si": 0.25, "share_of_its_oxygens_on_Hf": 0.54}}, "Si_O_Si_bridges": 44, "oxygens_on_one_Si": 8, "O_O_bonds": 0}, "structure_from_the_learned_potentials": {"cell_angstrom": [10.5, 10.5, 29.0], "elements": "O O O O O O O O O Si O O Si Si O Si Si Si O O O O O O O Si O O O O O Si O O O O O O O O O O Si Si Si O Si O O O Si O O O Si Si O O Si Si Si O Si O Si Si O O Si O Si Si O Hf O O Hf Hf Hf O O Hf Hf O O O O Hf O O O O Hf Hf Hf Hf Hf O O O O Hf Hf O O O Hf O Hf O O O Hf Hf O O Hf O O Hf O Hf O O O Hf Hf O O O O O O Hf O O O O O O O O O O O O O Nb O Mg O O O Nb O Nb O Nb Mg O O Nb O O Nb O O O O", "tags": "0110111011010100010100100010011100100001110011011111110100010000010011112111221212211112112211111122211222221222112122222212122111112212221211111111111111111111111111111", "positions_angstrom": [[2.528, 2.356, 7.635], [0.503, 9.031, 16.324], [9.314, 0.612, 10.427], [9.384, 2.866, 5.362], [3.833, 2.355, 13.156], [1.113, 4.662, 11.167], [7.851, 0.926, 16.199], [5.701, 1.542, 8.02], [4.832, 1.812, 10.622], [2.052, 8.289, 9.643], [9.777, 0.232, 5.632], [1.38, 7.171, 10.672], [1.121, 2.605, 8.409], [7.644, 3.217, 13.472], [4.651, 5.591, 5.092], [5.046, 5.304, 8.247], [5.757, 1.38, 6.408], [9.822, 9.765, 9.668], [10.267, 6.33, 7.448], [7.871, 1.945, 12.418], [6.161, 8.542, 7.75], [0.676, 4.146, 8.252], [5.088, 8.153, 13.31], [8.3, 8.687, 6.08], [2.06, 7.514, 8.233], [2.782, 2.344, 6.016], [2.832, 0.536, 12.006], [6.246, 7.569, 5.307], [6.214, 5.723, 7.215], [8.925, 8.622, 10.414], [0.949, 9.507, 9.752], [0.238, 6.009, 10.893], [2.756, 3.814, 5.329], [6.211, 10.37, 5.933], [7.286, 2.222, 9.859], [10.495, 1.789, 7.568], [9.468, 9.701, 8.086], [2.093, 6.323, 5.923], [4.251, 1.66, 5.794], [3.661, 8.776, 9.616], [1.343, 2.271, 9.964], [6.189, 8.802, 10.26], [6.706, 8.83, 6.253], [8.045, 3.649, 5.949], [6.068, 9.468, 13.468], [6.174, 3.247, 14.178], [3.29, 5.213, 5.911], [7.365, 6.85, 11.492], [9.516, 3.146, 10.717], [4.919, 6.613, 9.187], [4.303, 1.224, 12.043], [5.426, 3.974, 9.118], [7.401, 9.234, 12.557], [9.831, 6.251, 12.234], [1.117, 7.121, 6.962], [8.464, 1.926, 10.9], [1.428, 1.684, 5.368], [7.371, 4.934, 5.12], [9.78, 4.975, 8.214], [0.58, 3.143, 11.105], [6.162, 5.963, 5.61], [6.855, 2.518, 5.972], [9.676, 9.382, 6.516], [8.59, 4.231, 7.389], [10.389, 1.69, 5.936], [5.192, 8.22, 9.123], [3.717, 4.89, 7.441], [0.492, 8.458, 6.27], [7.489, 8.419, 11.15], [9.637, 5.633, 9.716], [5.757, 2.402, 9.404], [8.24, 6.049, 12.577], [3.589, 9.016, 23.908], [3.824, 4.087, 18.59], [0.928, 0.843, 17.902], [0.184, 3.345, 16.686], [1.84, 2.615, 23.477], [1.84, 7.864, 23.475], [0.116, 4.13, 18.558], [7.091, 6.575, 23.844], [3.582, 0.08, 20.269], [3.589, 5.2, 22.377], [5.34, 7.863, 23.476], [3.501, 8.916, 16.414], [8.578, 2.919, 18.529], [5.722, 10.255, 17.999], [7.172, 5.251, 20.193], [0.093, 10.45, 22.376], [10.36, 7.886, 19.454], [1.98, 3.13, 18.407], [0.087, 3.765, 23.901], [5.338, 9.33, 22.088], [1.912, 1.521, 19.73], [5.192, 1.3, 19.7], [7.145, 4.342, 18.247], [0.106, 9.539, 18.264], [4.291, 3.811, 14.624], [7.164, 7.825, 19.598], [0.09, 6.576, 23.844], [3.591, 1.325, 23.85], [1.84, 4.079, 22.086], [5.512, 6.726, 19.815], [1.998, 2.136, 16.532], [8.842, 9.334, 22.084], [1.842, 1.353, 21.896], [8.843, 6.605, 21.889], [8.84, 2.613, 23.47], [0.091, 9.017, 23.901], [8.956, 1.322, 19.742], [7.087, 3.764, 23.897], [5.336, 1.351, 21.89], [7.091, 1.324, 23.84], [8.776, 6.759, 19.816], [1.733, 6.815, 19.705], [5.34, 6.602, 21.892], [8.149, 8.133, 16.678], [5.338, 2.614, 23.471], [8.839, 4.082, 22.082], [8.845, 1.354, 21.888], [0.089, 5.199, 22.375], [1.842, 6.601, 21.892], [7.09, 10.448, 22.375], [0.142, 0.102, 20.214], [3.59, 3.766, 23.903], [8.973, 5.58, 18.177], [7.089, 5.199, 22.375], [3.59, 10.448, 22.381], [0.117, 5.48, 20.277], [1.719, 5.575, 18.239], [5.361, 5.48, 18.263], [3.559, 5.608, 20.187], [2.021, 8.743, 18.752], [1.843, 9.328, 22.084], [8.841, 7.866, 23.472], [5.698, 2.949, 18.626], [3.59, 6.574, 23.847], [0.09, 1.324, 23.847], [5.337, 4.08, 22.081], [4.396, 8.166, 19.198], [7.09, 9.015, 23.9], [3.813, 3.389, 16.597], [7.069, 0.712, 20.263], [7.922, 6.647, 14.071], [3.774, 5.239, 13.1], [3.675, 2.708, 20.108], [2.168, 3.268, 14.7], [4.606, 5.81, 15.417], [8.459, 6.379, 15.877], [2.866, 0.598, 15.219], [9.387, 2.01, 15.874], [8.725, 10.283, 18.323], [5.351, 0.248, 12.794], [0.568, 1.41, 15.098], [7.199, 9.894, 16.808], [7.746, 4.533, 12.508], [3.693, 9.529, 18.116], [3.397, 0.959, 18.042], [1.933, 1.394, 13.57], [0.244, 4.055, 14.796], [10.117, 5.837, 15.5], [8.9, 3.281, 14.485], [1.881, 9.308, 15.143], [1.216, 9.991, 13.582], [0.727, 2.486, 12.558], [3.986, 6.78, 14.03], [7.317, 4.972, 16.352], [0.133, 2.656, 19.98], [6.362, 9.565, 15.072], [2.324, 7.584, 14.405]]}, "structure_after_r2SCAN": {"cell_angstrom": [10.5, 10.5, 29.0], "elements": "O O O O O O O O O Si O O Si Si O Si Si Si O O O O O O O Si O O O O O Si O O O O O O O O O O Si Si Si O Si O O O Si O O O Si Si O O Si Si Si O Si O Si Si O O Si O Si Si O Hf O O Hf Hf Hf O O Hf Hf O O O O Hf O O O O Hf Hf Hf Hf Hf O O O O Hf Hf O O O Hf O Hf O O O Hf Hf O O Hf O O Hf O Hf O O O Hf Hf O O O O O O Hf O O O O O O O O O O O O O Nb O Mg O O O Nb O Nb O Nb Mg O O Nb O O Nb O O O O", "tags": "0110111011010100010100100010011100100001110011011111110100010000010011112111221212211112112211111122211222221222112122222212122111112212221211111111111111111111111111111", "positions_angstrom": [[2.528, 2.356, 7.635], [0.837, 8.791, 16.122], [9.373, 0.565, 10.376], [9.384, 2.866, 5.362], [4.121, 2.195, 13.066], [1.247, 4.645, 11.106], [8.221, 0.683, 16.105], [5.701, 1.542, 8.02], [5.135, 1.725, 10.606], [2.114, 8.288, 9.635], [9.777, 0.232, 5.632], [1.456, 7.167, 10.661], [1.121, 2.605, 8.409], [7.885, 3.052, 13.43], [4.651, 5.591, 5.092], [5.046, 5.304, 8.247], [5.757, 1.38, 6.408], [9.888, 9.718, 9.641], [10.267, 6.33, 7.448], [7.935, 1.837, 12.303], [6.161, 8.542, 7.75], [0.676, 4.146, 8.252], [5.366, 7.977, 13.273], [8.3, 8.687, 6.08], [2.06, 7.514, 8.233], [2.782, 2.344, 6.016], [3.113, 0.427, 11.85], [6.246, 7.569, 5.307], [6.214, 5.723, 7.215], [9.039, 8.52, 10.344], [1.014, 9.506, 9.726], [0.343, 5.98, 10.863], [2.756, 3.814, 5.329], [6.211, 10.37, 5.933], [7.48, 2.325, 9.711], [10.495, 1.789, 7.568], [9.468, 9.701, 8.086], [2.093, 6.323, 5.923], [4.251, 1.66, 5.794], [3.722, 8.769, 9.6], [1.414, 2.232, 9.943], [6.29, 8.686, 10.269], [6.706, 8.83, 6.253], [8.045, 3.649, 5.949], [6.327, 9.296, 13.434], [6.458, 3.045, 14.196], [3.29, 5.213, 5.911], [7.505, 6.713, 11.458], [9.661, 3.098, 10.797], [4.93, 6.596, 9.201], [4.6, 1.072, 11.974], [5.468, 3.973, 9.106], [7.643, 9.099, 12.502], [9.976, 6.199, 12.222], [1.117, 7.121, 6.962], [8.571, 1.905, 10.816], [1.428, 1.684, 5.368], [7.371, 4.934, 5.12], [9.78, 4.975, 8.214], [0.735, 3.12, 11.115], [6.162, 5.963, 5.61], [6.855, 2.518, 5.972], [9.676, 9.382, 6.516], [8.59, 4.231, 7.389], [10.389, 1.69, 5.936], [5.243, 8.194, 9.132], [3.717, 4.89, 7.441], [0.492, 8.458, 6.27], [7.626, 8.281, 11.1], [9.692, 5.604, 9.729], [5.907, 2.426, 9.359], [8.398, 5.946, 12.562], [4.062, 8.681, 23.714], [4.322, 3.718, 18.444], [1.284, 0.585, 17.741], [0.577, 3.094, 16.525], [2.313, 2.28, 23.284], [2.314, 7.529, 23.282], [0.557, 3.846, 18.4], [7.565, 6.24, 23.651], [4.062, -0.276, 20.058], [4.062, 4.865, 22.184], [5.814, 7.528, 23.283], [3.835, 8.678, 16.171], [9.044, 2.616, 18.356], [6.115, 9.955, 17.88], [7.641, 4.932, 20.004], [0.567, 10.116, 22.183], [10.793, 7.589, 19.265], [2.417, 2.873, 18.277], [0.561, 3.431, 23.708], [5.812, 8.996, 21.895], [2.351, 1.209, 19.554], [5.674, 0.94, 19.527], [7.602, 4.018, 18.071], [0.522, 9.238, 18.07], [4.596, 3.635, 14.544], [7.59, 7.513, 19.447], [0.564, 6.241, 23.65], [4.065, 0.991, 23.657], [2.314, 3.745, 21.892], [5.943, 6.412, 19.618], [2.375, 1.869, 16.396], [9.316, 9.0, 21.891], [2.316, 1.018, 21.702], [9.317, 6.27, 21.696], [9.313, 2.278, 23.277], [0.564, 8.683, 23.708], [9.433, 1.022, 19.566], [7.561, 3.429, 23.704], [5.81, 1.016, 21.696], [7.565, 0.99, 23.648], [9.218, 6.46, 19.637], [2.179, 6.521, 19.491], [5.813, 6.268, 21.699], [8.549, 7.881, 16.582], [5.812, 2.279, 23.278], [9.313, 3.748, 21.889], [9.319, 1.02, 21.695], [0.563, 4.864, 22.182], [2.316, 6.267, 21.699], [7.564, 10.113, 22.182], [0.607, -0.217, 20.031], [4.064, 3.432, 23.71], [9.402, 5.309, 17.976], [7.562, 4.865, 22.182], [4.064, 10.114, 22.188], [0.568, 5.181, 20.092], [2.06, 5.35, 18.011], [5.826, 5.132, 18.101], [3.994, 5.255, 19.984], [2.434, 8.465, 18.551], [2.316, 8.993, 21.89], [9.315, 7.531, 23.279], [6.169, 2.596, 18.45], [4.063, 6.24, 23.654], [0.564, 0.99, 23.654], [5.811, 3.746, 21.888], [4.783, 7.766, 18.904], [7.564, 8.681, 23.708], [4.217, 3.065, 16.474], [7.547, 0.388, 20.086], [8.127, 6.526, 14.065], [4.133, 5.073, 12.999], [4.142, 2.338, 19.935], [2.508, 3.054, 14.621], [4.802, 5.604, 15.393], [8.848, 6.119, 15.779], [3.221, 0.376, 14.995], [9.745, 1.767, 15.761], [9.156, 9.995, 18.166], [5.576, 0.065, 12.774], [0.918, 1.136, 14.973], [7.619, 9.63, 16.701], [7.936, 4.419, 12.534], [4.096, 9.22, 17.891], [3.742, 0.634, 17.828], [2.232, 1.248, 13.419], [0.573, 3.792, 14.594], [10.462, 5.584, 15.258], [9.208, 2.999, 14.347], [2.175, 9.134, 14.904], [1.503, 9.831, 13.357], [1.01, 2.498, 12.571], [4.27, 6.591, 13.969], [7.73, 4.676, 16.192], [0.588, 2.353, 19.831], [6.688, 9.356, 15.017], [2.577, 7.401, 14.183]]}, "run_times": ["melt and quench of 2 cells with the learned potential PET-MAD, 64 runs (169 atoms): 3,470 to 7,090 s each on 4 vCPUs (AMD EPYC, Intel Xeon).", "r²SCAN relaxation, 128 runs (169 atoms): 114 to 1,054 s each on 16 vCPUs (AMD EPYC, Intel Xeon).", "HSE06 single point, 4 runs (169 atoms): 475 to 845 s each on 16 vCPUs (AMD EPYC, Intel Xeon)."]}